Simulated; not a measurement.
{"formula": "ScZrPt4Ga2", "space_group": "P-6m2", "property": "Bader charges", "method": {"name": "r²SCAN, with Bader's analysis of the density", "program": "our DFT code", "known_error": "In our tests on over 100 crystals, our DFT code's and VASP's mean charges of an element differed by 0.01 e in the median, and by about 0.3 e at most, in perchlorates, where our DFT code's match a calculation with all the electrons."}, "notes": ["A Bader charge is not an oxidation state: in a salt it's usually smaller, and in an alloy it also counts how the atoms share the space.", "Our own script averages the atoms' charges, and gives any maximum of the density on a bond between two like atoms of a non-metal or metalloid to those atoms.", "Electrons between the atoms, as in an electride, count as an atom's unless the density has a maximum there.", "The values leave out spin–orbit coupling."], "values": {"mean_charges_e": {"Sc": 1.73, "Zr": 1.91, "Pt": -1.22, "Ga": 0.62}, "mean_basin_volumes_Å3": {"Sc": 10.4, "Zr": 13.2, "Pt": 21.8, "Ga": 13.1}}, "structure": {"cell": {"a": 4.274, "c": 8.669}, "sites": [["Sc", "1a", 0, 0, 0], ["Zr", "1d", "1/3", "2/3", 0.5], ["Pt", "2g", 0, 0, 0.34], ["Pt", "2h", "1/3", "2/3", 0.1633], ["Ga", "2i", "2/3", "1/3", 0.2407]], "relaxed_in": "r²SCAN", "starting_structure": "a calculated one from the Open Quantum Materials Database"}, "ground_state": {"method": "r²SCAN", "program": "our DFT code", "energy_above_hull_meV_per_atom": 6, "magnetic_order": "none"}, "run_times": {"this_property": ["Our DFT code, r²SCAN single point with Bader charges (8 atoms, 864 k-points): 29 s on 4 vCPUs (AMD EPYC)."]}}